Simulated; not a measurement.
{"material": "amorphous Hf₀.₈Sc₀.₂O₁.₉ on monolayer WSe₂", "family": "amorphous insulators on monolayer channels", "design": {"channel": "WSe2", "host": "Hf", "guest": "Sc", "share": 0.2, "nitrogen": 0}, "what": "one periodic stack of amorphous Hf₀.₈Sc₀.₂O₁.₉ and monolayer WSe₂, with two interfaces", "formula": "Hf32Sc8W12H8O80Se24", "method": "A stack is periodic, with one perfect trigonal prismatic sheet of 12 formula units between the two faces of a film of the insulator. The film was melted and quenched alone by the learned potential PET-MAD, with every mass set to 25 u, and four hydrogens on each face, which extra anions balance (two H₂O in an oxide). Restraints kept it within 21 Å, the anions apart, and each hydrogen on an anion near its face. That potential, with D3's dispersion, laid the sheet on the film and set the stack's height. Then r²SCAN+rVV10 relaxed its atoms for up to about eight steps at Γ, and r²SCAN at one other k-point lined up the sheet and the film's middle by the potentials at their atoms. The insulator's edges are medians over 6 cells of the glass alone, which PET-MAD quenched and r²SCAN relaxed. They are from PBE0 with 1/ε∞ of exact exchange, in one snapshot of PET-MAD's zero-point and 300 K vibrations. The sheet is cut from the 2H crystal, as r²SCAN+rVV10 relaxes that. Its edges are the free sheet's in HSE06, each moved as spin–orbit coupling moves r²SCAN's. The code is our DFT code, but for the crystal, the spin–orbit shifts and the glass's ε∞, which are VASP's.", "check_against_measurements": {"summary": "This method failed its check, against 20 barriers for holes by photoemission on MoS₂ and WS₂ of one or more layers. A change of insulator was 1.31 eV off (root mean square), where 0.5 was allowed and predicting no change gives 1.28. The values were 1.0 eV off, and the worst, one each of TiO₂ and ZnO, 2.5 eV. Three changes of channel on silica were 0.95 eV off, against 0.57. Six conduction edges by internal photoemission were from 0.4 eV too low to 1.4 eV too high. These figures are from before hydrogen was tethered to the anions in the melt. The channel's gap, which the barrier for electrons subtracts, is unchecked, as are the density, the permittivity and the bonds.", "properties": {}}, "caveats": ["The barriers rest on the dipoles of the film's faces, which the potential and the assumed amount of hydrogen set, and the standard errors leave that out. The potential feels no long-range field, and nothing keeps a film unpolarised. So a stack's barriers are for the film's middle, between faces whose own can differ by 2 eV. An insulator that is grown on a sheet may meet it quite differently, and its screening of the sheet's gap isn't included.", "A stack has a gap if r²SCAN gives it over 0.3 eV at its one k-point. The others are averaged in, and the mean is unsound if they are the majority.", "By our own rule, a cell is partly crystallised if its cations' strongest Bragg peak is over half a perfect crystal's. Glassy ones have 0.15 to 0.4 of it, and some lie between.", "The hybrid's gaps of these glasses can miss those of real films by about 2 eV either way. Silica's is 9.9 eV against a measured 8.9 (Afanas'ev and Stesmans, 2000).", "The quick quench leaves defects in some films, such as molecules of water, or silicon with under four anions."], "this_stack": {"electron_barrier_ev": 1.742, "hole_barrier_ev": 2.725, "r2scan_gap_at_one_k_point_ev": 2.274}, "mean_of_all_stacks": {"electron_barrier_ev": 1.656, "hole_barrier_ev": 2.814, "percent_with_a_gap": 100.0}, "partly_crystallised": false, "strongest_bragg_peak_of_the_cations": 0.342, "closest_pair_across_without_hydrogen": {"atoms": "Se–O", "angstrom": 2.99}, "hydrogens_on_no_anion": 0, "quench_ps": 13.8, "structure_from_learned_potential": {"lattice_angstrom": [[11.424, 0.0, 0.0], [-5.712, 9.894, 0.0], [0.0, 0.0, 23.355]], "sites_fractional": [["W", 0.1804, 0.6796, 0.0718], ["Se", 0.8456, 0.345, 0.0013], ["Se", 0.8451, 0.3456, 0.1436], ["W", 0.3463, 0.0128, 0.0728], ["Se", 0.0123, 0.6791, 0.0012], ["Se", 0.0137, 0.6778, 0.1424], ["W", 0.1804, 0.1793, 0.0739], ["Se", 0.8469, 0.8465, 0.0017], ["Se", 0.8467, 0.8459, 0.1441], ["W", 0.3471, 0.5131, 0.0725], ["Se", 0.014, 0.1795, 0.0027], ["Se", 0.0126, 0.1798, 0.1446], ["W", 0.5134, 0.847, 0.0721], ["Se", 0.1795, 0.5117, 0.0012], ["Se", 0.1803, 0.5135, 0.1429], ["W", 0.5136, 0.3463, 0.0732], ["Se", 0.1798, 0.0134, 0.0019], ["Se", 0.1794, 0.0115, 0.1445], ["W", 0.681, 0.6796, 0.0725], ["Se", 0.3463, 0.3453, 0.0021], ["Se", 0.3478, 0.3481, 0.1447], ["W", 0.8458, 0.0125, 0.0733], ["Se", 0.5137, 0.6792, 0.0012], ["Se", 0.5153, 0.6814, 0.1424], ["W", 0.6788, 0.179, 0.0728], ["Se", 0.3466, 0.8468, 0.0007], ["Se", 0.347, 0.8458, 0.1428], ["W", 0.845, 0.5116, 0.0724], ["Se", 0.5128, 0.1796, 0.0017], ["Se", 0.5126, 0.179, 0.1442], ["W", 0.0132, 0.8461, 0.0727], ["Se", 0.6789, 0.5121, 0.0013], ["Se", 0.6804, 0.5135, 0.1442], ["W", 0.0122, 0.3461, 0.0728], ["Se", 0.6798, 0.0134, 0.0019], ["Se", 0.679, 0.0127, 0.1442], ["Hf", 0.692, 0.349, 0.767], ["Hf", 0.77, 0.0157, 0.8085], ["Hf", 0.5971, 0.7108, 0.3696], ["O", 0.3888, 0.0282, 0.5693], ["Sc", 0.0904, 0.2652, 0.7433], ["Hf", 0.8119, 0.621, 0.3231], ["O", 0.5872, 0.8708, 0.3354], ["O", 0.7224, 0.6193, 0.4057], ["O", 0.5437, 0.356, 0.7047], ["O", 0.0176, 0.7241, 0.7481], ["O", 0.1709, 0.0303, 0.3259], ["O", 0.5707, 0.4259, 0.5086], ["O", 0.4384, 0.5069, 0.369], ["O", 0.4736, 0.6799, 0.6802], ["O", 0.0569, 0.6159, 0.3471], ["O", 0.7456, 0.5486, 0.7595], ["Sc", 0.0186, 0.5509, 0.7288], ["O", 0.6318, 0.2735, 0.6077], ["O", 0.7831, 0.0189, 0.5224], ["Hf", 0.9815, 0.7637, 0.57], ["O", 0.1237, 0.4244, 0.3567], ["O", 0.647, 0.6264, 0.2974], ["O", 0.2919, 0.3725, 0.7047], ["Hf", 0.2678, 0.9401, 0.4928], ["Sc", 0.1444, 0.8526, 0.3271], ["O", 0.8904, 0.2232, 0.4089], ["O", 0.0749, 0.9224, 0.498], ["O", 0.7377, 0.1924, 0.3204], ["Hf", 0.6552, 0.7622, 0.6199], ["O", 0.8846, 0.4171, 0.8006], ["O", 0.2703, 0.4177, 0.6001], ["O", 0.7707, 0.7254, 0.6822], ["O", 0.2146, 0.6912, 0.6842], ["O", 0.9358, 0.3981, 0.5278], ["Hf", 0.8291, 0.2059, 0.4869], ["O", 0.1269, 0.4559, 0.7365], ["Hf", 0.4594, 0.4884, 0.5514], ["O", 0.3072, 0.4585, 0.4966], ["Hf", 0.1553, 0.9211, 0.7203], ["Hf", 0.233, 0.2322, 0.6355], ["O", 0.456, 0.0345, 0.3494], ["Hf", 0.7677, 0.0492, 0.3596], ["Hf", 0.4648, 0.9701, 0.766], ["Hf", 0.5817, 0.8737, 0.5046], ["O", 0.9647, 0.7528, 0.2701], ["Hf", 0.5307, 0.7263, 0.7619], ["O", 0.4984, 0.3089, 0.2782], ["O", 0.3259, 0.6772, 0.3658], ["O", 0.2246, 0.2417, 0.8012], ["O", 0.4062, 0.2888, 0.589], ["O", 0.4135, 0.785, 0.7947], ["Hf", 0.5811, 0.232, 0.3291], ["O", 0.1146, 0.1064, 0.5727], ["O", 0.832, 0.4273, 0.6908], ["Hf", 0.1149, 0.1606, 0.3438], ["O", 0.772, 0.8678, 0.3989], ["O", 0.6314, 0.9445, 0.7382], ["O", 0.9101, 0.6662, 0.4862], ["Hf", 0.439, 0.8754, 0.3919], ["O", 0.8814, 0.4598, 0.4202], ["O", 0.2232, 0.8404, 0.4137], ["O", 0.7727, 0.4381, 0.3143], ["O", 0.5052, 0.7344, 0.4393], ["O", 0.4257, 0.9612, 0.6765], ["O", 0.0295, 0.2397, 0.5197], ["O", 0.914, 0.1815, 0.7813], ["Hf", 0.054, 0.6396, 0.4323], ["O", 0.4772, 0.5451, 0.7918], ["Sc", 0.919, 0.3801, 0.3438], ["O", 0.7286, 0.8157, 0.7961], ["O", 0.5783, 0.6995, 0.5396], ["O", 0.9304, 0.0924, 0.3148], ["O", 0.6478, 0.0145, 0.4345], ["O", 0.2097, 0.2812, 0.4158], ["O", 0.5812, 0.3206, 0.3997], ["O", 0.2418, 0.3018, 0.2894], ["Sc", 0.475, 0.172, 0.6634], ["O", 0.1598, 0.5587, 0.4652], ["Hf", 0.8518, 0.7538, 0.7575], ["O", 0.0176, 0.0374, 0.4234], ["O", 0.5476, 0.8852, 0.5934], ["O", 0.3674, 0.5729, 0.2586], ["Sc", 0.1958, 0.5872, 0.2991], ["O", 0.9709, 0.7704, 0.3787], ["Hf", 0.7147, 0.456, 0.4495], ["O", 0.246, 0.7879, 0.2734], ["Hf", 0.9198, 0.0704, 0.5931], ["O", 0.0571, 0.4502, 0.6253], ["O", 0.0424, 0.1798, 0.664], ["O", 0.5817, 0.5552, 0.6202], ["Hf", 0.4297, 0.4351, 0.2896], ["O", 0.4212, 0.8968, 0.4815], ["O", 0.8143, 0.1829, 0.6091], ["Hf", 0.2745, 0.4951, 0.4123], ["O", 0.8231, 0.0125, 0.8874], ["O", 0.7733, 0.955, 0.6497], ["Hf", 0.1457, 0.1506, 0.4832], ["O", 0.0124, 0.4381, 0.2613], ["Hf", 0.856, 0.3786, 0.6074], ["O", 0.6211, 0.0676, 0.8318], ["O", 0.3271, 0.1413, 0.4832], ["O", 0.6074, 0.1651, 0.7243], ["O", 0.6798, 0.2614, 0.4944], ["O", 0.296, 0.9692, 0.7792], ["O", 0.8604, 0.8488, 0.5756], ["Hf", 0.4204, 0.3629, 0.7692], ["O", 0.861, 0.5758, 0.6011], ["Hf", 0.2956, 0.816, 0.6143], ["O", 0.1629, 0.7702, 0.5407], ["Sc", 0.65, 0.0315, 0.6553], ["O", 0.2874, 0.6435, 0.5859], ["O", 0.2805, 0.1187, 0.6863], ["Hf", 0.9047, 0.8321, 0.4412], ["O", 0.5328, 0.3053, 0.8148], ["Hf", 0.2594, 0.5393, 0.6671], ["Hf", 0.1423, 0.46, 0.5424], ["Sc", 0.7115, 0.5244, 0.6656], ["O", 0.0088, 0.9468, 0.7487], ["Hf", 0.5067, 0.2232, 0.5351], ["O", 0.1259, 0.8481, 0.6364], ["H", 0.3223, 0.8492, 0.2506], ["H", 0.4356, 0.6556, 0.2411], ["H", 0.9807, 0.7267, 0.2328], ["H", 0.015, 0.363, 0.2438], ["H", 0.9094, 0.3477, 0.8055], ["H", 0.1988, 0.1677, 0.8272], ["H", 0.607, 0.0808, 0.8713], ["H", 0.8833, 0.0729, 0.916]]}, "structure_after_r2scan": {"lattice_angstrom": [[11.424, 0.0, 0.0], [-5.712, 9.894, 0.0], [0.0, 0.0, 23.355]], "sites_fractional": [["W", 0.2347, 0.7607, 0.0747], ["Se", 0.9005, 0.4273, 0.0029], ["Se", 0.8996, 0.4286, 0.1464], ["W", 0.4008, 0.0947, 0.0755], ["Se", 0.0684, 0.7623, 0.0033], ["Se", 0.0682, 0.7605, 0.1454], ["W", 0.2343, 0.26, 0.0763], ["Se", 0.9015, 0.9274, 0.0046], ["Se", 0.9012, 0.9279, 0.1476], ["W", 0.4006, 0.5943, 0.0764], ["Se", 0.068, 0.2606, 0.0044], ["Se", 0.067, 0.2611, 0.147], ["W", 0.5682, 0.9278, 0.0757], ["Se", 0.2348, 0.5937, 0.0038], ["Se", 0.2319, 0.5942, 0.1466], ["W", 0.568, 0.4269, 0.0757], ["Se", 0.2345, 0.0951, 0.004], ["Se", 0.2345, 0.0938, 0.148], ["W", 0.734, 0.7609, 0.0758], ["Se", 0.4005, 0.4275, 0.0049], ["Se", 0.4021, 0.4269, 0.1477], ["W", 0.9005, 0.0941, 0.0758], ["Se", 0.5668, 0.7602, 0.0044], ["Se", 0.568, 0.7616, 0.1476], ["W", 0.7343, 0.2616, 0.0752], ["Se", 0.4021, 0.9284, 0.0038], ["Se", 0.4009, 0.9274, 0.1466], ["W", 0.9005, 0.5941, 0.0742], ["Se", 0.5672, 0.2608, 0.0037], ["Se", 0.5684, 0.2603, 0.1472], ["W", 0.0683, 0.9287, 0.0756], ["Se", 0.733, 0.5944, 0.0036], ["Se", 0.7351, 0.5939, 0.1468], ["W", 0.0664, 0.4277, 0.0752], ["Se", 0.7339, 0.095, 0.0044], ["Se", 0.7346, 0.0953, 0.1475], ["Hf", 0.6758, 0.3182, 0.7659], ["Hf", 0.7507, 0.9882, 0.8059], ["Hf", 0.5879, 0.6895, 0.3724], ["O", 0.3703, 0.0113, 0.568], ["Sc", 0.0794, 0.2416, 0.7447], ["Hf", 0.8003, 0.5949, 0.3258], ["O", 0.5731, 0.8468, 0.3358], ["O", 0.7114, 0.603, 0.4091], ["O", 0.5254, 0.3259, 0.7046], ["O", 0.0035, 0.6916, 0.7457], ["O", 0.1582, 0.013, 0.3232], ["O", 0.5508, 0.4063, 0.5076], ["O", 0.4222, 0.4885, 0.3701], ["O", 0.4533, 0.6512, 0.6816], ["O", 0.0398, 0.5999, 0.3407], ["O", 0.7259, 0.5193, 0.7578], ["Sc", 0.004, 0.5205, 0.7226], ["O", 0.6135, 0.2573, 0.6061], ["O", 0.7601, 0.9917, 0.5239], ["Hf", 0.9731, 0.7343, 0.5685], ["O", 0.107, 0.4093, 0.3578], ["O", 0.6349, 0.6017, 0.3011], ["O", 0.2768, 0.3432, 0.7045], ["Hf", 0.2526, 0.9208, 0.4914], ["Sc", 0.1279, 0.8334, 0.325], ["O", 0.8754, 0.2024, 0.4079], ["O", 0.0609, 0.8978, 0.4986], ["O", 0.7233, 0.1709, 0.3192], ["Hf", 0.6688, 0.7338, 0.6136], ["O", 0.8709, 0.3892, 0.7967], ["O", 0.2471, 0.3888, 0.6007], ["O", 0.7755, 0.6977, 0.6765], ["O", 0.2026, 0.6672, 0.682], ["O", 0.915, 0.3717, 0.5253], ["Hf", 0.8067, 0.1771, 0.4845], ["O", 0.1152, 0.4308, 0.7354], ["Hf", 0.4376, 0.4645, 0.5524], ["O", 0.2838, 0.4276, 0.497], ["Hf", 0.1439, 0.889, 0.7189], ["Hf", 0.2133, 0.2037, 0.6355], ["O", 0.4479, 0.0199, 0.3495], ["Hf", 0.7516, 0.0277, 0.3588], ["Hf", 0.4498, 0.9472, 0.7664], ["Hf", 0.5601, 0.8509, 0.5051], ["O", 0.9408, 0.7378, 0.2726], ["Hf", 0.5159, 0.7007, 0.7615], ["O", 0.4811, 0.2904, 0.2787], ["O", 0.3042, 0.6569, 0.3678], ["O", 0.2126, 0.2167, 0.8021], ["O", 0.3849, 0.2654, 0.5881], ["O", 0.4079, 0.7672, 0.7975], ["Hf", 0.5705, 0.2178, 0.3277], ["O", 0.0938, 0.0828, 0.5719], ["O", 0.8111, 0.3979, 0.6889], ["Hf", 0.1008, 0.141, 0.3425], ["O", 0.7601, 0.8511, 0.4016], ["O", 0.6155, 0.9203, 0.736], ["O", 0.9017, 0.6391, 0.4849], ["Hf", 0.4238, 0.8559, 0.3903], ["O", 0.8658, 0.445, 0.413], ["O", 0.2088, 0.8222, 0.4112], ["O", 0.7614, 0.4151, 0.3066], ["O", 0.4883, 0.7134, 0.4393], ["O", 0.4026, 0.9349, 0.6778], ["O", 0.0041, 0.211, 0.5197], ["O", 0.9074, 0.1515, 0.7871], ["Hf", 0.0426, 0.6198, 0.4275], ["O", 0.4612, 0.5196, 0.7918], ["Sc", 0.9044, 0.3571, 0.3391], ["O", 0.7171, 0.7908, 0.7895], ["O", 0.5552, 0.6758, 0.5412], ["O", 0.9153, 0.072, 0.3145], ["O", 0.6351, 0.9966, 0.435], ["O", 0.1903, 0.2604, 0.4147], ["O", 0.5797, 0.3143, 0.3973], ["O", 0.2268, 0.2884, 0.2894], ["Sc", 0.4556, 0.1443, 0.6612], ["O", 0.1415, 0.5357, 0.4657], ["Hf", 0.8406, 0.7239, 0.7549], ["O", 0.0084, 0.014, 0.4223], ["O", 0.5063, 0.8708, 0.5889], ["O", 0.3634, 0.5663, 0.2611], ["Sc", 0.185, 0.5722, 0.2981], ["O", 0.9592, 0.749, 0.3805], ["Hf", 0.7064, 0.4381, 0.4531], ["O", 0.2429, 0.777, 0.2747], ["Hf", 0.904, 0.0567, 0.5928], ["O", 0.0349, 0.4292, 0.6251], ["O", 0.0226, 0.1556, 0.6647], ["O", 0.5654, 0.5271, 0.6202], ["Hf", 0.4164, 0.4199, 0.2898], ["O", 0.4063, 0.8805, 0.4785], ["O", 0.7927, 0.1566, 0.6098], ["Hf", 0.2572, 0.4741, 0.4128], ["O", 0.7649, 0.9633, 0.8877], ["O", 0.749, 0.9228, 0.644], ["Hf", 0.1308, 0.1317, 0.4823], ["O", 0.0119, 0.4113, 0.2596], ["Hf", 0.8352, 0.3526, 0.6048], ["O", 0.614, 0.0621, 0.8265], ["O", 0.3103, 0.1221, 0.481], ["O", 0.5921, 0.1382, 0.72], ["O", 0.6632, 0.2426, 0.4936], ["O", 0.2795, 0.9404, 0.7809], ["O", 0.8431, 0.812, 0.5675], ["Hf", 0.4071, 0.3377, 0.7694], ["O", 0.8437, 0.5465, 0.5978], ["Hf", 0.2886, 0.7929, 0.6112], ["O", 0.1547, 0.7482, 0.5389], ["Sc", 0.6247, 0.9996, 0.6535], ["O", 0.271, 0.6144, 0.5841], ["O", 0.262, 0.0894, 0.6851], ["Hf", 0.8909, 0.8101, 0.4428], ["O", 0.5181, 0.278, 0.814], ["Hf", 0.2492, 0.5163, 0.6667], ["Hf", 0.1217, 0.4362, 0.5423], ["Sc", 0.6929, 0.4893, 0.6646], ["O", 0.9985, 0.9163, 0.7464], ["Hf", 0.488, 0.2048, 0.5337], ["O", 0.1106, 0.8214, 0.6343], ["H", 0.3257, 0.8422, 0.2563], ["H", 0.4367, 0.6558, 0.2521], ["H", 0.9381, 0.7338, 0.2316], ["H", 0.0304, 0.3397, 0.2493], ["H", 0.8973, 0.323, 0.8068], ["H", 0.1859, 0.139, 0.8262], ["H", 0.6015, 0.0702, 0.8669], ["H", 0.8342, 0.0139, 0.9152]]}, "definitions": "The barrier for holes is the channel's valence edge less the insulator's, and that for electrons is the insulator's conduction edge less the channel's. By our own rule, the glass's valence edge passes over one filled level for every 20 anions, which in oxides usually puts it 0.2 to 0.7 eV under the highest, and with nitrogen can put it further. Its conduction edge passes over up to as many empty levels that are spread over fewer than ten atoms.", "run_times": ["r²SCAN and HSE06 on the channel in our DFT code, 2 runs (3 to 12 atoms): 24 to 45 s each on 16 vCPUs (AMD EPYC, Intel Xeon).", "melt, quench and vibrations of the glass with PET-MAD, 6 runs (87 atoms): 2,039 to 2,196 s each on 4 vCPUs (AMD EPYC).", "r²SCAN relaxation of the glass in our DFT code, 6 runs (87 atoms): 123 to 295 s each on 16 vCPUs (AMD EPYC, Intel Xeon).", "levels of the glass in our DFT code, once with HSE06 and twice with dielectric-dependent PBE0, 6 runs (87 atoms): 292 to 955 s each on 16 vCPUs (AMD EPYC, Intel Xeon).", "melt and quench of the film with PET-MAD, 16 runs (128 atoms): 948 to 3,147 s each on 4 vCPUs (AMD EPYC, Intel Xeon).", "relaxation of the sheet on the film with PET-MAD and D3, 16 runs (164 atoms): 314 to 752 s each on 4 vCPUs (AMD EPYC, Intel Xeon).", "r²SCAN+rVV10 relaxation of the stack in our DFT code, 16 runs (164 atoms): 110 to 326 s each on 16 vCPUs (AMD EPYC, Intel Xeon)."]}